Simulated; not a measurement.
{"material": "NbIr on Si(111)", "family": "metallic compounds on silicon and germanium", "design": {"semiconductor": "Si", "face": "(111)", "contact": "NbIr"}, "name": "NbIr on Si(111)", "semiconductor": "Si", "semiconductor_face": "(111)", "contact": "NbIr", "contact_structure": "relaxed from COD 2310164", "contact_space_group": "P4/mmm", "spin": "none, so any magnetic order is left out", "terminating_element": null, "segregated_element": null, "method": "Periodic cells of alternating semiconductor and contact, each with two interfaces and its own orientation of the contact, which takes the strain. The learned potential PET-MAD chose each cell's endings and arrangement. Our DFT code then relaxed all but the semiconductor's middle in r²SCAN (PAW, 480 eV). A barrier joins r²SCAN's Fermi level to the bulk's HSE06 band edges through the electrostatic potential in that middle, with spin–orbit coupling in the valence edge. It and the interface energy are means of the cell's two interfaces. The interface energy is against the bulk semiconductor and the strained contact, whose strain energy is the learned potential's, at the chemical potentials given, which are in the middle of any range that is left free, and against the pure element for any added atoms. That with no reservoir has each cell at the potentials that favour it least, of those that the two crystals allow. A relaxation has settled once its forces are under 0.12 eV/Å and the next step promises under 0.03 eV, or once they are under 0.35 eV/Å and two steps have gained under 0.03 eV.", "check_against_measurements": {"summary": "This method failed its comparison with measurements on such contacts. Against published barriers of 12 compound contacts on Si and Ge, half of them sputtered nitrides and most with one reading, it was 0.30 eV off (root mean square). The difference between two contacts was 0.36 eV off, which is worse than the 0.26 eV of predicting none, and had the right sign in only 7 of 18 pairs that differ by 0.2 eV or more. Three of the nitrides, including the worst miss, had an amorphous layer at the interface, which the calculation lacks, but it fails without them too. SiGe and interface energies are unchecked. So these values are this method's, and aren't known to be a real contact's.", "properties": {}}, "notes": ["every interface is clean and at 0 K; the search lets the outer 3 to 4 Å of each crystal mix, which for a reactive metal can take up most or all of the contact, as that may be only 11 Å thick", "the search is short and can miss the lowest arrangement, and the barriers have no image lowering or band bending", "the k-mesh is shifted to leave out the zone's centre, so states at a band's very edge aren't sampled; a negative barrier means that the Fermi level lies in the band, and its size is rough", "VASP supplied the band edges' small steps from the k-mesh to the true extrema, and the spin–orbit shift"], "caution": "Some of these results are doubtful; see the notes after them.", "electron_barrier_eV": 0.55, "hole_barrier_eV": 0.57, "hse06_band_gap_eV": 1.12, "interface_energy_J_per_m2": -0.08, "interface_energy_with_no_reservoir_J_per_m2": 0.5, "values_are": "means over the cells", "cells_without_a_result": 0, "barrier_standard_error_eV": 0.08, "barrier_standard_error_is": "from the difference between a cell's two interfaces", "chemical_potentials_against_the_elements_eV": {"Si": 0.0, "Nb": -0.59, "Ir": -0.59}, "cells": [{"contact_face": "(001)", "contact_strains_percent": [-1.2, -4.9], "area_angstrom2": 76.9, "formula": "Ir42Nb31Si90", "electron_barrier_eV": 0.55, "hole_barrier_eV": 0.57, "interface_energy_J_per_m2": -0.43, "depth_of_the_deepest_atom_whose_bonding_differs_from_the_bulks_angstrom": 4.2, "k_mesh": [4, 4, 1], "largest_force_eV_per_angstrom": 0.044, "relaxation_settled": true, "thickest_mixed_layer_angstrom": 2.2, "contact_atoms": 73, "contact_atoms_over_3.6_angstrom_from_the_semiconductors": 36, "structure_from_the_learned_potential": {"lattice_angstrom": [[-7.693, 0.0, 0.0], [1.923, -9.993, 0.0], [-0.343, 0.469, 36.466]], "species": ["Nb", "Nb", "Nb", "Nb", "Nb", "Nb", "Nb", "Nb", "Nb", "Nb", "Ir", "Ir", "Ir", "Ir", "Ir", "Ir", "Ir", "Ir", "Ir", "Ir", "Si", "Si", "Si", "Si", "Si", "Si", "Si", "Si", "Si", "Nb", "Ir", "Si", "Si", "Si", "Si", "Si", "Si", "Si", "Si", "Si", "Si", "Si", "Si", "Si", "Si", "Si", "Si", "Si", "Si", "Si", "Si", "Si", "Si", "Si", "Si", "Si", "Si", "Si", "Si", "Si", "Si", "Si", "Si", "Si", "Si", "Si", "Si", "Si", "Si", "Si", "Si", "Si", "Si", "Si", "Si", "Si", "Si", "Si", "Si", "Si", "Si", "Si", "Si", "Si", "Si", "Si", "Si", "Si", "Si", "Si", "Si", "Si", "Si", "Si", "Si", "Si", "Si", "Si", "Si", "Si", "Si", "Si", "Ir", "Si", "Si", "Si", "Si", "Si", "Si", "Si", "Si", "Si", "Si", "Ir", "Ir", "Ir", "Ir", "Ir", "Ir", "Ir", "Ir", "Ir", "Ir", "Nb", "Nb", "Nb", "Nb", "Nb", "Nb", "Nb", "Nb", "Nb", "Nb", "Ir", "Ir", "Ir", "Ir", "Ir", "Ir", "Ir", "Ir", "Ir", "Ir", "Nb", "Nb", "Nb", "Nb", "Nb", "Nb", "Nb", "Nb", "Nb", "Nb", "Ir", "Ir", "Ir", "Ir", "Ir", "Ir", "Ir", "Ir", "Ir", "Ir"], "cartesian_positions_angstrom": [[-1.799, -6.873, -14.353], [-5.646, -6.878, -14.347], [0.146, -8.949, -14.346], [-3.744, -8.958, -14.298], [-3.751, -0.973, -14.284], [-3.762, -4.844, -14.273], [0.142, -0.967, -14.248], [0.145, -4.858, -14.253], [-1.795, -2.911, -14.232], [-5.67, -2.922, -14.213], [-3.728, -6.912, -12.34], [-1.762, -8.932, -12.329], [0.144, -6.943, -12.313], [-5.679, -8.886, -12.236], [-1.792, -0.881, -12.21], [-1.808, -4.912, -12.192], [-5.644, -0.93, -12.076], [-5.656, -4.953, -12.036], [-3.732, -2.89, -12.021], [0.118, -2.904, -11.964], [-1.747, -7.082, -10.877], [-3.713, -8.853, -10.833], [-3.717, -4.992, -10.776], [-3.652, -0.744, -10.726], [0.05, -5.004, -10.714], [0.07, -0.749, -10.698], [-1.826, -2.838, -10.632], [-5.65, -7.039, -10.617], [-5.648, -2.938, -10.581], [0.125, -8.807, -9.976], [-2.016, -5.418, -9.225], [0.182, -6.471, -8.633], [-4.055, -6.655, -8.54], [-1.99, -9.966, -8.411], [-0.064, -0.02, -8.401], [-1.917, -3.176, -8.336], [-5.734, -3.193, -8.223], [-3.904, -8.836, -7.572], [-5.752, -5.437, -7.457], [-0.011, -2.167, -7.441], [-3.805, -2.124, -7.44], [-0.396, -8.515, -7.407], [-1.866, -6.516, -7.188], [0.0, -2.221, -5.104], [0.0, -8.883, -5.104], [-3.846, -2.221, -5.104], [-3.846, -8.883, -5.104], [-5.77, -5.552, -5.104], [-1.923, -5.552, -5.104], [-5.77, -1.11, -4.318], [-5.77, -7.773, -4.318], [-1.923, -1.11, -4.318], [-1.923, -7.773, -4.318], [-3.846, -4.442, -4.318], [0.0, -4.442, -4.318], [-5.77, -1.11, -1.963], [-5.77, -7.773, -1.963], [-1.923, -1.11, -1.963], [-1.923, -7.773, -1.963], [-3.846, -4.442, -1.963], [0.0, -4.442, -1.963], [-3.846, 0.0, -1.178], [-3.846, -6.662, -1.178], [0.0, 0.0, -1.178], [0.0, -6.662, -1.178], [-1.923, -3.331, -1.178], [-5.77, -3.331, -1.178], [-3.846, 0.0, 1.178], [-3.846, -6.662, 1.178], [0.0, 0.0, 1.178], [0.0, -6.662, 1.178], [-1.923, -3.331, 1.178], [-5.77, -3.331, 1.178], [0.0, -8.883, 1.963], [-1.923, -5.552, 1.963], [-3.846, -8.883, 1.963], [-5.77, -5.552, 1.963], [0.0, -2.221, 1.963], [-3.846, -2.221, 1.963], [0.0, -8.883, 4.318], [-1.923, -5.552, 4.318], [-3.846, -8.883, 4.318], [-5.77, -5.552, 4.318], [0.0, -2.221, 4.318], [-3.846, -2.221, 4.318], [-5.77, -7.773, 5.104], [0.0, -4.442, 5.104], [-1.923, -7.773, 5.104], [-3.846, -4.442, 5.104], [-5.77, -1.11, 5.104], [-1.923, -1.11, 5.104], [-1.978, -1.064, 7.407], [-5.742, -1.131, 7.418], [-5.705, -7.893, 7.436], [-0.043, -4.232, 7.462], [-1.878, -7.752, 7.462], [-3.864, -4.545, 7.557], [-0.004, -0.115, 8.211], [-1.947, -9.992, 8.258], [-5.756, -3.281, 8.317], [-2.059, -3.195, 8.334], [-3.802, -6.904, 8.49], [-1.528, -5.633, 8.748], [0.329, -7.059, 8.843], [-0.194, -0.4, 10.546], [-4.034, -0.434, 10.585], [-5.864, -2.671, 10.622], [-4.056, -8.206, 10.638], [-2.258, -2.621, 10.652], [-0.176, -8.372, 10.728], [-0.366, -4.616, 10.738], [-5.972, -6.367, 10.778], [-2.226, -6.324, 10.882], [-0.217, -2.457, 11.857], [-5.978, -0.439, 11.904], [-2.115, -0.456, 11.966], [-2.138, -8.433, 12.056], [-5.961, -8.431, 12.113], [-4.067, -2.443, 12.126], [-6.007, -4.462, 12.171], [-2.178, -4.423, 12.328], [-4.083, -6.414, 12.337], [-0.228, -6.465, 12.339], [-6.024, -2.369, 14.16], [-0.197, -0.459, 14.16], [-4.076, -0.476, 14.159], [-4.056, -8.51, 14.213], [-2.114, -2.373, 14.215], [-0.192, -4.374, 14.231], [-0.22, -8.537, 14.24], [-4.136, -4.354, 14.257], [-5.998, -6.485, 14.321], [-2.166, -6.453, 14.34], [-4.076, -2.418, 16.192], [-2.149, -8.466, 16.205], [-5.991, -0.452, 16.195], [-0.216, -2.423, 16.198], [-2.147, -4.415, 16.193], [-4.074, -6.443, 16.223], [-5.988, -8.467, 16.21], [-2.145, -0.451, 16.197], [-5.999, -4.418, 16.221], [-0.224, -6.444, 16.215], [-5.996, -2.437, 18.209], [-4.062, -8.454, 18.206], [-0.225, -0.456, 18.206], [-2.148, -2.437, 18.204], [-4.065, -4.426, 18.2], [-5.995, -6.439, 18.207], [-0.231, -8.452, 18.208], [-4.069, -0.458, 18.21], [-0.234, -4.426, 18.199], [-2.148, -6.436, 18.205], [-4.072, -2.444, 20.22], [-2.149, -8.452, 20.207], [-5.996, -0.462, 20.214], [-0.221, -2.441, 20.223], [-2.144, -4.418, 20.217], [-4.069, -6.432, 20.198], [-5.985, -8.454, 20.189], [-2.142, -0.465, 20.218], [-5.996, -4.42, 20.194], [-0.22, -6.428, 20.192]]}, "structure_relaxed_in_r2scan": {"lattice_angstrom": [[-7.693, 0.0, 0.0], [1.923, -9.993, 0.0], [-0.339, 0.468, 36.45]], "species": ["Nb", "Nb", "Nb", "Nb", "Nb", "Nb", "Nb", "Nb", "Nb", "Nb", "Ir", "Ir", "Ir", "Ir", "Ir", "Ir", "Ir", "Ir", "Ir", "Ir", "Si", "Si", "Si", "Si", "Si", "Si", "Si", "Si", "Si", "Nb", "Ir", "Si", "Si", "Si", "Si", "Si", "Si", "Si", "Si", "Si", "Si", "Si", "Si", "Si", "Si", "Si", "Si", "Si", "Si", "Si", "Si", "Si", "Si", "Si", "Si", "Si", "Si", "Si", "Si", "Si", "Si", "Si", "Si", "Si", "Si", "Si", "Si", "Si", "Si", "Si", "Si", "Si", "Si", "Si", "Si", "Si", "Si", "Si", "Si", "Si", "Si", "Si", "Si", "Si", "Si", "Si", "Si", "Si", "Si", "Si", "Si", "Si", "Si", "Si", "Si", "Si", "Si", "Si", "Si", "Si", "Si", "Si", "Ir", "Si", "Si", "Si", "Si", "Si", "Si", "Si", "Si", "Si", "Si", "Ir", "Ir", "Ir", "Ir", "Ir", "Ir", "Ir", "Ir", "Ir", "Ir", "Nb", "Nb", "Nb", "Nb", "Nb", "Nb", "Nb", "Nb", "Nb", "Nb", "Ir", "Ir", "Ir", "Ir", "Ir", "Ir", "Ir", "Ir", "Ir", "Ir", "Nb", "Nb", "Nb", "Nb", "Nb", "Nb", "Nb", "Nb", "Nb", "Nb", "Ir", "Ir", "Ir", "Ir", "Ir", "Ir", "Ir", "Ir", "Ir", "Ir"], "cartesian_positions_angstrom": [[-1.793, -6.861, -14.322], [-5.657, -6.874, -14.34], [0.121, -8.922, -14.347], [-3.728, -8.93, -14.294], [-3.744, -0.944, -14.282], [-3.74, -4.834, -14.286], [0.123, -0.916, -14.243], [0.117, -4.862, -14.245], [-1.794, -2.885, -14.22], [-5.681, -2.908, -14.214], [-3.729, -6.882, -12.364], [-1.769, -8.914, -12.324], [0.13, -6.929, -12.313], [-5.682, -8.865, -12.264], [-1.804, -0.865, -12.21], [-1.804, -4.891, -12.145], [-5.655, -0.899, -12.011], [-5.667, -4.944, -12.051], [-3.746, -2.866, -12.037], [0.114, -2.88, -11.941], [-1.755, -7.084, -10.86], [-3.727, -8.794, -10.839], [-3.746, -4.95, -10.789], [-3.66, -0.728, -10.705], [0.074, -5.0, -10.697], [0.05, -0.718, -10.693], [-1.844, -2.789, -10.643], [-5.658, -7.002, -10.622], [-5.648, -2.945, -10.581], [0.152, -8.814, -10.05], [-2.113, -5.483, -9.193], [0.143, -6.439, -8.653], [-4.144, -6.672, -8.581], [-1.996, -9.986, -8.395], [-0.083, -0.014, -8.354], [-1.96, -3.219, -8.363], [-5.75, -3.188, -8.23], [-3.923, -8.826, -7.573], [-5.791, -5.43, -7.456], [-0.056, -2.194, -7.454], [-3.814, -2.138, -7.434], [-0.341, -8.567, -7.448], [-1.829, -6.554, -7.176], [0.0, -2.221, -5.104], [0.0, -8.883, -5.104], [-3.846, -2.221, -5.104], [-3.846, -8.883, -5.104], [-5.77, -5.552, -5.104], [-1.923, -5.552, -5.104], [-5.77, -1.11, -4.318], [-5.77, -7.773, -4.318], [-1.923, -1.11, -4.318], [-1.923, -7.773, -4.318], [-3.846, -4.442, -4.318], [0.0, -4.442, -4.318], [-5.77, -1.11, -1.963], [-5.77, -7.773, -1.963], [-1.923, -1.11, -1.963], [-1.923, -7.773, -1.963], [-3.846, -4.442, -1.963], [0.0, -4.442, -1.963], [-3.846, 0.0, -1.178], [-3.846, -6.662, -1.178], [0.0, 0.0, -1.178], [0.0, -6.662, -1.178], [-1.923, -3.331, -1.178], [-5.77, -3.331, -1.178], [-3.846, 0.0, 1.178], [-3.846, -6.662, 1.178], [0.0, 0.0, 1.178], [0.0, -6.662, 1.178], [-1.923, -3.331, 1.178], [-5.77, -3.331, 1.178], [0.0, -8.883, 1.963], [-1.923, -5.552, 1.963], [-3.846, -8.883, 1.963], [-5.77, -5.552, 1.963], [0.0, -2.221, 1.963], [-3.846, -2.221, 1.963], [0.0, -8.883, 4.318], [-1.923, -5.552, 4.318], [-3.846, -8.883, 4.318], [-5.77, -5.552, 4.318], [0.0, -2.221, 4.318], [-3.846, -2.221, 4.318], [-5.77, -7.773, 5.104], [0.0, -4.442, 5.104], [-1.923, -7.773, 5.104], [-3.846, -4.442, 5.104], [-5.77, -1.11, 5.104], [-1.923, -1.11, 5.104], [-1.987, -1.076, 7.407], [-5.77, -1.132, 7.421], [-5.716, -7.862, 7.428], [-0.053, -4.223, 7.464], [-1.859, -7.769, 7.458], [-3.873, -4.537, 7.561], [-0.024, -0.097, 8.231], [-1.97, -10.003, 8.278], [-5.766, -3.287, 8.34], [-2.071, -3.203, 8.381], [-3.81, -6.914, 8.498], [-1.587, -5.618, 8.726], [0.274, -7.051, 8.781], [-0.187, -0.364, 10.564], [-4.035, -0.399, 10.601], [-5.857, -2.669, 10.635], [-4.064, -8.207, 10.632], [-2.259, -2.59, 10.67], [-0.167, -8.323, 10.719], [-0.354, -4.605, 10.75], [-5.964, -6.336, 10.739], [-2.24, -6.272, 10.889], [-0.216, -2.448, 11.858], [-5.974, -0.44, 11.947], [-2.115, -0.432, 11.992], [-2.143, -8.402, 12.028], [-5.952, -8.403, 12.109], [-4.06, -2.431, 12.14], [-6.011, -4.454, 12.194], [-2.171, -4.396, 12.341], [-4.083, -6.401, 12.349], [-0.223, -6.442, 12.346], [-6.022, -2.376, 14.177], [-0.194, -0.41, 14.182], [-4.077, -0.459, 14.15], [-4.053, -8.463, 14.212], [-2.11, -2.355, 14.256], [-0.194, -4.375, 14.217], [-0.225, -8.501, 14.226], [-4.135, -4.372, 14.258], [-6.018, -6.475, 14.338], [-2.141, -6.44, 14.337], [-4.081, -2.408, 16.178], [-2.141, -8.446, 16.204], [-5.987, -0.439, 16.182], [-0.216, -2.409, 16.188], [-2.14, -4.412, 16.192], [-4.071, -6.428, 16.228], [-5.99, -8.444, 16.215], [-2.145, -0.432, 16.176], [-6.0, -4.409, 16.218], [-0.22, -6.426, 16.238], [-5.996, -2.43, 18.225], [-4.061, -8.431, 18.183], [-0.212, -0.446, 18.197], [-2.151, -2.421, 18.192], [-4.067, -4.403, 18.216], [-5.978, -6.404, 18.219], [-0.22, -8.429, 18.197], [-4.072, -0.451, 18.205], [-0.236, -4.413, 18.21], [-2.164, -6.414, 18.21], [-4.072, -2.432, 20.231], [-2.149, -8.435, 20.176], [-5.992, -0.437, 20.213], [-0.223, -2.427, 20.23], [-2.143, -4.406, 20.216], [-4.064, -6.425, 20.193], [-5.987, -8.435, 20.176], [-2.139, -0.447, 20.205], [-5.997, -4.406, 20.215], [-0.224, -6.417, 20.179]]}}, {"contact_face": "(001)", "contact_strains_percent": [4.8, -4.9], "area_angstrom2": 89.7, "formula": "Ir44Nb33Si104", "electron_barrier_eV": 0.57, "hole_barrier_eV": 0.55, "interface_energy_J_per_m2": 0.19, "rough_electron_barriers_at_the_semiconductors_upper_and_lower_faces_from_the_field_in_its_middle_eV": [0.66, 0.49], "k_mesh": [4, 2, 1], "largest_force_eV_per_angstrom": 0.116, "relaxation_settled": true, "thickest_mixed_layer_angstrom": 1.6, "contact_atoms": 77, "contact_atoms_over_3.6_angstrom_from_the_semiconductors": 33, "structure_from_the_learned_potential": {"lattice_angstrom": [[0.0, 6.662, 0.0], [-13.463, -3.331, 0.0], [-4.108, 0.679, 35.793]], "species": ["Nb", "Nb", "Nb", "Nb", "Nb", "Nb", "Nb", "Nb", "Nb", "Nb", "Nb", "Ir", "Ir", "Ir", "Ir", "Ir", "Ir", "Ir", "Ir", "Ir", "Ir", "Ir", "Si", "Si", "Si", "Si", "Si", "Si", "Si", "Si", "Si", "Si", "Si", "Ir", "Si", "Si", "Si", "Si", "Si", "Si", "Si", "Si", "Si", "Si", "Si", "Si", "Si", "Si", "Si", "Si", "Si", "Si", "Si", "Si", "Si", "Si", "Si", "Si", "Si", "Si", "Si", "Si", "Si", "Si", "Si", "Si", "Si", "Si", "Si", "Si", "Si", "Si", "Si", "Si", "Si", "Si", "Si", "Si", "Si", "Si", "Si", "Si", "Si", "Si", "Si", "Si", "Si", "Si", "Si", "Si", "Si", "Si", "Si", "Si", "Si", "Si", "Si", "Si", "Si", "Si", "Si", "Si", "Si", "Si", "Si", "Si", "Si", "Si", "Si", "Si", "Si", "Si", "Si", "Si", "Si", "Si", "Si", "Si", "Si", "Si", "Si", "Si", "Si", "Si", "Si", "Si", "Ir", "Ir", "Ir", "Ir", "Ir", "Ir", "Ir", "Si", "Ir", "Ir", "Ir", "Nb", "Nb", "Nb", "Nb", "Nb", "Nb", "Nb", "Nb", "Nb", "Nb", "Nb", "Ir", "Ir", "Ir", "Ir", "Ir", "Ir", "Ir", "Ir", "Ir", "Ir", "Ir", "Nb", "Nb", "Nb", "Nb", "Nb", "Nb", "Nb", "Nb", "Nb", "Nb", "Nb", "Ir", "Ir", "Ir", "Ir", "Ir", "Ir", "Ir", "Ir", "Ir", "Ir", "Ir"], "cartesian_positions_angstrom": [[-12.708, -1.698, -14.25], [-0.523, 4.412, -14.232], [-10.194, -0.529, -14.165], [-11.44, 2.198, -14.194], [-1.778, 0.476, -14.183], [-2.987, 3.214, -14.172], [-4.197, -0.718, -14.125], [-9.008, 3.4, -14.119], [-5.409, 1.979, -14.064], [-7.83, 0.728, -14.051], [-6.628, 4.7, -14.04], [0.137, 6.31, -12.244], [-12.105, 0.273, -12.236], [-10.892, -2.44, -12.17], [-1.092, 2.392, -12.224], [-4.75, 3.962, -12.035], [-5.984, 0.002, -11.946], [-2.327, 5.15, -12.042], [-3.555, 1.26, -11.967], [-8.452, -1.28, -11.908], [-7.243, 2.691, -11.932], [-9.669, 1.427, -11.893], [-12.741, -1.688, -10.836], [-11.574, 2.341, -10.725], [-0.441, 4.341, -10.865], [-2.827, 3.163, -10.66], [-1.622, 0.431, -10.758], [-4.114, -0.698, -10.591], [-10.411, -0.518, -10.635], [-9.157, 3.434, -10.588], [-5.376, 2.106, -10.566], [-7.815, 0.641, -10.543], [-6.542, 4.645, -10.566], [-13.245, -3.344, -9.232], [-2.111, 3.031, -8.383], [-11.281, -0.265, -8.412], [0.012, 4.075, -8.619], [-5.737, 3.158, -8.348], [-3.894, -0.277, -8.263], [-7.673, 0.002, -8.246], [-9.502, 3.27, -8.241], [-1.876, 0.79, -7.582], [-7.616, 4.394, -7.485], [-11.548, -2.444, -7.55], [-9.592, 1.061, -7.434], [-5.73, 0.988, -7.426], [-3.863, 4.229, -7.416], [-0.068, 5.84, -7.038], [-7.693, 4.442, -5.104], [-3.846, 4.442, -5.104], [-5.77, 1.11, -5.104], [0.0, 4.442, -5.104], [-1.923, 1.11, -5.104], [-9.616, 1.11, -5.104], [-11.539, -2.221, -5.104], [-5.77, -1.11, -4.318], [-1.923, 5.552, -4.318], [-3.846, 2.221, -4.318], [-11.539, 2.221, -4.318], [0.0, 2.221, -4.318], [-7.693, 2.221, -4.318], [-9.616, -1.11, -4.318], [-5.77, -1.11, -1.963], [-1.923, 5.552, -1.963], [-3.846, 2.221, -1.963], [-11.539, 2.221, -1.963], [0.0, 2.221, -1.963], [-7.693, 2.221, -1.963], [-9.616, -1.11, -1.963], [-3.846, 0.0, -1.178], [0.0, 6.662, -1.178], [-1.923, 3.331, -1.178], [-9.616, 3.331, -1.178], [-11.539, 0.0, -1.178], [-5.77, 3.331, -1.178], [-7.693, 0.0, -1.178], [-3.846, 0.0, 1.178], [0.0, 6.662, 1.178], [-1.923, 3.331, 1.178], [-9.616, 3.331, 1.178], [-11.539, 0.0, 1.178], [-5.77, 3.331, 1.178], [-7.693, 0.0, 1.178], [-1.923, 1.11, 1.963], [-11.539, -2.221, 1.963], [0.0, 4.442, 1.963], [-7.693, 4.442, 1.963], [-9.616, 1.11, 1.963], [-3.846, 4.442, 1.963], [-5.77, 1.11, 1.963], [-1.923, 1.11, 4.318], [-11.539, -2.221, 4.318], [0.0, 4.442, 4.318], [-7.693, 4.442, 4.318], [-9.616, 1.11, 4.318], [-3.846, 4.442, 4.318], [-5.77, 1.11, 4.318], [0.0, 2.221, 5.104], [-9.616, -1.11, 5.104], [-11.539, 2.221, 5.104], [-5.77, -1.11, 5.104], [-7.693, 2.221, 5.104], [-1.923, 5.552, 5.104], [-3.846, 2.221, 5.104], [-9.638, -1.132, 7.461], [-7.687, 2.198, 7.397], [0.004, 2.256, 7.411], [-5.774, -1.111, 7.459], [-1.933, 5.56, 7.496], [-3.877, 2.166, 7.668], [-11.57, 2.23, 7.438], [-7.729, -0.002, 8.171], [-9.609, 3.248, 8.156], [-11.568, 0.006, 8.3], [-0.009, 0.081, 8.23], [-1.867, 3.335, 8.293], [-5.891, 3.379, 8.32], [-3.866, -0.159, 8.475], [-10.777, -1.27, 10.413], [-9.408, 2.699, 10.433], [-12.02, 1.236, 10.446], [-7.988, 0.058, 10.497], [-6.726, 3.872, 10.532], [-13.454, -2.731, 10.55], [-1.222, 3.369, 10.586], [-4.088, -1.145, 10.822], [-8.777, -1.956, 11.684], [-10.08, 0.661, 11.731], [-11.324, 3.363, 11.716], [-12.636, -0.687, 11.825], [-7.614, 1.985, 11.856], [-6.219, -0.693, 11.911], [-0.326, 5.325, 11.881], [-4.155, 0.979, 12.015], [-1.675, 1.418, 12.034], [-5.187, 3.25, 12.146], [-2.741, 4.093, 12.188], [-11.916, 1.362, 13.846], [-9.478, 2.659, 13.844], [-10.687, -1.335, 13.838], [-7.093, 4.015, 13.917], [-13.139, -2.649, 13.907], [-8.301, -0.008, 13.898], [-2.128, -0.524, 13.926], [-5.914, 1.268, 14.021], [-0.852, 3.38, 13.999], [-4.626, 5.147, 14.043], [-3.366, 2.306, 14.166], [-5.259, 3.196, 15.889], [-3.984, 0.358, 15.924], [-2.743, 4.276, 15.905], [-7.701, 1.97, 15.863], [-6.477, -0.76, 15.892], [-10.109, 0.679, 15.801], [-8.91, -2.011, 15.832], [-12.503, -0.623, 15.836], [-11.309, 3.352, 15.803], [-1.485, 1.464, 15.9], [-0.288, 5.437, 15.826], [-5.864, 1.182, 17.797], [-4.614, 5.08, 17.813], [-3.364, 2.325, 17.798], [-8.334, -0.019, 17.793], [-7.118, 3.921, 17.806], [-10.712, -1.307, 17.792], [-9.538, 2.67, 17.799], [-13.092, -2.593, 17.799], [-11.904, 1.374, 17.786], [-2.104, -0.445, 17.811], [-0.868, 3.466, 17.786], [-5.23, 3.12, 19.707], [-3.986, 0.368, 19.701], [-2.738, 4.268, 19.712], [-7.694, 1.934, 19.741], [-6.469, -0.788, 19.712], [-10.119, 0.685, 19.784], [-8.914, -2.012, 19.774], [-12.521, -0.591, 19.758], [-11.315, 3.372, 19.782], [-1.501, 1.521, 19.713], [-0.272, 5.444, 19.734]]}, "structure_relaxed_in_r2scan": {"lattice_angstrom": [[0.0, 6.662, 0.0], [-13.463, -3.331, 0.0], [-4.183, 0.725, 35.818]], "species": ["Nb", "Nb", "Nb", "Nb", "Nb", "Nb", "Nb", "Nb", "Nb", "Nb", "Nb", "Ir", "Ir", "Ir", "Ir", "Ir", "Ir", "Ir", "Ir", "Ir", "Ir", "Ir", "Si", "Si", "Si", "Si", "Si", "Si", "Si", "Si", "Si", "Si", "Si", "Ir", "Si", "Si", "Si", "Si", "Si", "Si", "Si", "Si", "Si", "Si", "Si", "Si", "Si", "Si", "Si", "Si", "Si", "Si", "Si", "Si", "Si", "Si", "Si", "Si", "Si", "Si", "Si", "Si", "Si", "Si", "Si", "Si", "Si", "Si", "Si", "Si", "Si", "Si", "Si", "Si", "Si", "Si", "Si", "Si", "Si", "Si", "Si", "Si", "Si", "Si", "Si", "Si", "Si", "Si", "Si", "Si", "Si", "Si", "Si", "Si", "Si", "Si", "Si", "Si", "Si", "Si", "Si", "Si", "Si", "Si", "Si", "Si", "Si", "Si", "Si", "Si", "Si", "Si", "Si", "Si", "Si", "Si", "Si", "Si", "Si", "Si", "Si", "Si", "Si", "Si", "Si", "Si", "Ir", "Ir", "Ir", "Ir", "Ir", "Ir", "Ir", "Si", "Ir", "Ir", "Ir", "Nb", "Nb", "Nb", "Nb", "Nb", "Nb", "Nb", "Nb", "Nb", "Nb", "Nb", "Ir", "Ir", "Ir", "Ir", "Ir", "Ir", "Ir", "Ir", "Ir", "Ir", "Ir", "Nb", "Nb", "Nb", "Nb", "Nb", "Nb", "Nb", "Nb", "Nb", "Nb", "Nb", "Ir", "Ir", "Ir", "Ir", "Ir", "Ir", "Ir", "Ir", "Ir", "Ir", "Ir"], "cartesian_positions_angstrom": [[-12.649, -1.747, -14.251], [-0.435, 4.36, -14.227], [-10.154, -0.552, -14.188], [-11.407, 2.179, -14.207], [-1.67, 0.393, -14.196], [-2.894, 3.135, -14.197], [-4.139, -0.76, -14.149], [-8.948, 3.344, -14.154], [-5.36, 1.952, -14.081], [-7.735, 0.647, -14.08], [-6.551, 4.632, -14.051], [0.201, 6.275, -12.207], [-12.032, 0.214, -12.256], [-10.804, -2.507, -12.184], [-1.027, 2.343, -12.207], [-4.682, 3.909, -12.061], [-5.915, -0.048, -11.93], [-2.271, 5.099, -12.041], [-3.47, 1.173, -12.017], [-8.386, -1.32, -11.929], [-7.184, 2.639, -11.956], [-9.601, 1.382, -11.912], [-12.646, -1.726, -10.864], [-11.452, 2.287, -10.718], [-0.381, 4.29, -10.897], [-2.797, 3.097, -10.682], [-1.574, 0.392, -10.723], [-4.058, -0.731, -10.595], [-10.346, -0.55, -10.651], [-9.063, 3.393, -10.596], [-5.311, 2.05, -10.595], [-7.753, 0.582, -10.552], [-6.472, 4.559, -10.562], [-13.121, -3.426, -9.276], [-2.121, 3.014, -8.402], [-11.238, -0.272, -8.434], [0.038, 4.006, -8.663], [-5.761, 3.211, -8.393], [-3.912, -0.271, -8.275], [-7.651, 0.003, -8.244], [-9.481, 3.281, -8.249], [-1.923, 0.774, -7.521], [-7.596, 4.392, -7.455], [-11.528, -2.44, -7.57], [-9.572, 1.072, -7.438], [-5.729, 1.039, -7.439], [-3.881, 4.229, -7.423], [-0.294, 5.713, -7.132], [-7.693, 4.442, -5.104], [-3.846, 4.442, -5.104], [-5.77, 1.11, -5.104], [0.0, 4.442, -5.104], [-1.923, 1.11, -5.104], [-9.616, 1.11, -5.104], [-11.539, -2.221, -5.104], [-5.77, -1.11, -4.318], [-1.923, 5.552, -4.318], [-3.846, 2.221, -4.318], [-11.539, 2.221, -4.318], [0.0, 2.221, -4.318], [-7.693, 2.221, -4.318], [-9.616, -1.11, -4.318], [-5.77, -1.11, -1.963], [-1.923, 5.552, -1.963], [-3.846, 2.221, -1.963], [-11.539, 2.221, -1.963], [0.0, 2.221, -1.963], [-7.693, 2.221, -1.963], [-9.616, -1.11, -1.963], [-3.846, 0.0, -1.178], [0.0, 6.662, -1.178], [-1.923, 3.331, -1.178], [-9.616, 3.331, -1.178], [-11.539, 0.0, -1.178], [-5.77, 3.331, -1.178], [-7.693, 0.0, -1.178], [-3.846, 0.0, 1.178], [0.0, 6.662, 1.178], [-1.923, 3.331, 1.178], [-9.616, 3.331, 1.178], [-11.539, 0.0, 1.178], [-5.77, 3.331, 1.178], [-7.693, 0.0, 1.178], [-1.923, 1.11, 1.963], [-11.539, -2.221, 1.963], [0.0, 4.442, 1.963], [-7.693, 4.442, 1.963], [-9.616, 1.11, 1.963], [-3.846, 4.442, 1.963], [-5.77, 1.11, 1.963], [-1.923, 1.11, 4.318], [-11.539, -2.221, 4.318], [0.0, 4.442, 4.318], [-7.693, 4.442, 4.318], [-9.616, 1.11, 4.318], [-3.846, 4.442, 4.318], [-5.77, 1.11, 4.318], [0.0, 2.221, 5.104], [-9.616, -1.11, 5.104], [-11.539, 2.221, 5.104], [-5.77, -1.11, 5.104], [-7.693, 2.221, 5.104], [-1.923, 5.552, 5.104], [-3.846, 2.221, 5.104], [-9.631, -1.139, 7.455], [-7.681, 2.197, 7.404], [0.035, 2.254, 7.413], [-5.773, -1.109, 7.463], [-1.919, 5.563, 7.501], [-3.866, 2.183, 7.67], [-11.563, 2.221, 7.431], [-7.73, -0.01, 8.194], [-9.606, 3.237, 8.173], [-11.538, 0.01, 8.305], [0.002, 0.078, 8.257], [-1.845, 3.326, 8.288], [-5.88, 3.381, 8.336], [-3.854, -0.135, 8.448], [-10.778, -1.258, 10.464], [-9.418, 2.699, 10.444], [-11.995, 1.183, 10.451], [-7.96, 0.056, 10.517], [-6.718, 3.855, 10.551], [-13.46, -2.73, 10.571], [-1.233, 3.351, 10.569], [-4.04, -1.054, 10.752], [-8.772, -1.945, 11.686], [-10.084, 0.664, 11.784], [-11.322, 3.344, 11.724], [-12.674, -0.722, 11.83], [-7.642, 1.998, 11.859], [-6.177, -0.714, 11.928], [-0.308, 5.293, 11.845], [-4.189, 0.985, 11.998], [-1.736, 1.416, 12.052], [-5.18, 3.202, 12.156], [-2.781, 4.123, 12.096], [-11.963, 1.387, 13.824], [-9.453, 2.616, 13.848], [-10.71, -1.324, 13.841], [-7.092, 4.002, 13.928], [-13.186, -2.63, 13.893], [-8.254, -0.064, 13.864], [-2.142, -0.597, 13.856], [-5.921, 1.3, 14.018], [-0.865, 3.363, 13.981], [-4.667, 5.116, 14.069], [-3.328, 2.327, 14.172], [-5.27, 3.192, 15.917], [-3.977, 0.335, 15.841], [-2.755, 4.269, 15.916], [-7.715, 1.962, 15.869], [-6.488, -0.755, 15.918], [-10.115, 0.666, 15.757], [-8.919, -2.027, 15.805], [-12.512, -0.635, 15.812], [-11.321, 3.342, 15.761], [-1.483, 1.44, 15.908], [-0.299, 5.413, 15.807], [-5.887, 1.177, 17.818], [-4.625, 5.091, 17.819], [-3.361, 2.306, 17.799], [-8.356, -0.025, 17.795], [-7.15, 3.915, 17.825], [-10.72, -1.314, 17.782], [-9.555, 2.654, 17.796], [-13.08, -2.609, 17.798], [-11.915, 1.374, 17.758], [-2.084, -0.456, 17.821], [-0.85, 3.445, 17.8], [-5.24, 3.119, 19.691], [-3.995, 0.362, 19.676], [-2.742, 4.251, 19.686], [-7.701, 1.919, 19.769], [-6.481, -0.8, 19.739], [-10.13, 0.675, 19.774], [-8.925, -2.017, 19.79], [-12.529, -0.598, 19.779], [-11.32, 3.366, 19.78], [-1.507, 1.514, 19.72], [-0.274, 5.437, 19.769]]}}, {"contact_face": "(111)", "contact_strains_percent": [5.7, 2.9], "area_angstrom2": 76.9, "formula": "Ir36Nb28Si92", "electron_barrier_eV": 0.54, "hole_barrier_eV": 0.58, "interface_energy_J_per_m2": -0.0, "rough_electron_barriers_at_the_semiconductors_upper_and_lower_faces_from_the_field_in_its_middle_eV": [0.77, 0.3], "depth_of_the_deepest_atom_whose_bonding_differs_from_the_bulks_angstrom": 4.0, "k_mesh": [4, 4, 1], "largest_force_eV_per_angstrom": 0.111, "relaxation_settled": true, "thickest_mixed_layer_angstrom": 2.1, "contact_atoms": 64, "contact_atoms_over_3.6_angstrom_from_the_semiconductors": 33, "structure_from_the_learned_potential": {"lattice_angstrom": [[-7.693, 0.0, 0.0], [1.923, -9.993, 0.0], [2.525, -1.15, 36.591]], "species": ["Nb", "Nb", "Nb", "Nb", "Ir", "Ir", "Ir", "Ir", "Nb", "Nb", "Nb", "Nb", "Ir", "Ir", "Ir", "Ir", "Si", "Si", "Si", "Si", "Si", "Si", "Si", "Si", "Si", "Si", "Ir", "Ir", "Si", "Si", "Si", "Si", "Si", "Si", "Si", "Si", "Si", "Si", "Si", "Si", "Si", "Si", "Si", "Si", "Si", "Si", "Si", "Si", "Si", "Si", "Si", "Si", "Si", "Si", "Si", "Si", "Si", "Si", "Si", "Si", "Si", "Si", "Si", "Si", "Si", "Si", "Si", "Si", "Si", "Si", "Si", "Si", "Si", "Si", "Si", "Si", "Si", "Si", "Si", "Si", "Si", "Si", "Si", "Si", "Si", "Si", "Si", "Si", "Si", "Si", "Si", "Si", "Si", "Si", "Si", "Si", "Si", "Si", "Si", "Si", "Ir", "Si", "Si", "Si", "Ir", "Si", "Si", "Si", "Si", "Si", "Si", "Si", "Ir", "Ir", "Ir", "Ir", "Nb", "Nb", "Nb", "Nb", "Ir", "Ir", "Ir", "Ir", "Nb", "Nb", "Nb", "Nb", "Ir", "Ir", "Ir", "Ir", "Nb", "Nb", "Nb", "Nb", "Ir", "Ir", "Ir", "Ir", "Nb", "Nb", "Nb", "Nb", "Ir", "Ir", "Ir", "Ir", "Nb", "Nb", "Nb", "Nb", "Ir", "Ir", "Ir", "Ir"], "cartesian_positions_angstrom": [[-0.274, -3.15, -14.95], [-3.734, -5.618, -14.954], [0.658, -8.188, -14.797], [-4.572, -0.587, -14.736], [-0.989, -5.853, -14.101], [-5.313, -3.409, -14.054], [-4.254, -8.373, -13.924], [-1.94, -0.867, -13.911], [-6.836, -1.136, -13.178], [-2.422, -3.503, -13.204], [-6.088, -6.204, -13.124], [-1.392, -8.35, -12.75], [-3.218, -6.178, -12.344], [0.199, -3.811, -12.303], [1.349, -9.043, -12.15], [-4.293, -1.805, -12.051], [-4.696, -4.283, -11.893], [-1.024, -5.728, -11.742], [-4.053, -8.398, -11.571], [-2.191, -0.875, -11.556], [0.567, -7.205, -10.843], [-6.136, -2.538, -10.695], [-2.444, -9.89, -10.608], [-1.179, -2.846, -10.629], [-0.01, -0.639, -10.394], [-4.28, -6.402, -10.286], [-6.197, -5.12, -10.116], [-0.256, -9.139, -9.827], [0.072, -6.682, -8.393], [-1.851, -3.324, -8.374], [-5.813, -3.268, -8.351], [-3.9, -0.06, -8.266], [0.007, -0.011, -8.155], [-3.712, -6.665, -8.084], [-5.701, -5.552, -7.536], [-3.816, -2.287, -7.525], [-1.787, -5.524, -7.498], [0.014, -8.863, -7.427], [-3.814, -8.888, -7.427], [-0.014, -2.237, -7.406], [0.0, -2.221, -5.104], [0.0, -8.883, -5.104], [-3.846, -2.221, -5.104], [-3.846, -8.883, -5.104], [-5.77, -5.552, -5.104], [-1.923, -5.552, -5.104], [-5.77, -1.11, -4.318], [-5.77, -7.773, -4.318], [-1.923, -1.11, -4.318], [-1.923, -7.773, -4.318], [-3.846, -4.442, -4.318], [0.0, -4.442, -4.318], [-5.77, -1.11, -1.963], [-5.77, -7.773, -1.963], [-1.923, -1.11, -1.963], [-1.923, -7.773, -1.963], [-3.846, -4.442, -1.963], [0.0, -4.442, -1.963], [-3.846, 0.0, -1.178], [-3.846, -6.662, -1.178], [0.0, 0.0, -1.178], [0.0, -6.662, -1.178], [-1.923, -3.331, -1.178], [-5.77, -3.331, -1.178], [-3.846, 0.0, 1.178], [-3.846, -6.662, 1.178], [0.0, 0.0, 1.178], [0.0, -6.662, 1.178], [-1.923, -3.331, 1.178], [-5.77, -3.331, 1.178], [0.0, -8.883, 1.963], [-1.923, -5.552, 1.963], [-3.846, -8.883, 1.963], [-5.77, -5.552, 1.963], [0.0, -2.221, 1.963], [-3.846, -2.221, 1.963], [0.0, -8.883, 4.318], [-1.923, -5.552, 4.318], [-3.846, -8.883, 4.318], [-5.77, -5.552, 4.318], [0.0, -2.221, 4.318], [-3.846, -2.221, 4.318], [-5.77, -7.773, 5.104], [0.0, -4.442, 5.104], [-1.923, -7.773, 5.104], [-3.846, -4.442, 5.104], [-5.77, -1.11, 5.104], [-1.923, -1.11, 5.104], [-1.872, -1.114, 7.392], [-3.816, -4.4, 7.422], [0.071, -4.45, 7.454], [-5.736, -1.134, 7.516], [-5.864, -7.764, 7.498], [-1.988, -7.77, 7.568], [-1.846, -3.315, 8.197], [-5.71, -3.349, 8.319], [-5.765, -10.006, 8.259], [-3.759, -0.039, 8.263], [-0.087, -6.653, 8.379], [-3.955, -6.602, 8.216], [-1.219, -7.304, 10.497], [-1.583, -2.999, 10.517], [-4.511, -5.83, 10.374], [-0.589, -0.435, 10.524], [-5.692, -3.785, 10.636], [-3.108, -0.386, 10.554], [0.569, -5.734, 10.754], [-3.629, -3.39, 11.713], [-2.105, -5.319, 11.333], [-6.912, -1.985, 11.593], [1.866, -7.468, 11.718], [-2.293, -8.885, 12.053], [0.346, -9.149, 12.216], [-4.691, -1.312, 12.127], [-0.272, -4.102, 12.278], [-3.6, -6.96, 12.32], [-5.434, -4.802, 13.222], [-4.604, -9.584, 13.252], [-0.811, -6.838, 13.301], [-1.846, -1.845, 13.029], [-2.66, -4.62, 13.723], [-6.862, -2.18, 14.0], [-1.615, -9.768, 14.126], [-5.924, -7.278, 14.092], [-4.177, -2.462, 14.75], [0.089, -4.854, 14.942], [1.018, -9.955, 14.947], [-3.188, -7.481, 14.98], [-0.485, -7.665, 15.759], [-1.516, -2.642, 15.596], [-5.812, -0.196, 15.726], [-4.795, -5.211, 15.696], [-5.449, -7.976, 16.679], [-6.409, -2.924, 16.573], [-3.065, -0.436, 16.667], [-2.11, -5.385, 16.5], [-2.715, -8.164, 17.487], [-3.705, -3.13, 17.386], [-0.333, -0.731, 17.485], [0.652, -5.663, 17.433], [-0.004, -8.411, 18.386], [-0.996, -3.415, 18.239], [-5.321, -0.861, 18.35], [-4.324, -5.87, 18.292], [-4.996, -8.628, 19.211], [-5.966, -3.552, 19.135], [-2.587, -1.154, 19.235], [-1.639, -6.078, 19.126], [-2.264, -8.855, 20.058], [-3.223, -3.824, 19.996], [0.104, -1.32, 20.056], [1.078, -6.306, 19.95], [0.475, -9.106, 21.004], [-0.5, -4.037, 20.908], [-4.804, -1.592, 20.976], [-3.877, -6.629, 20.902]]}, "structure_relaxed_in_r2scan": {"lattice_angstrom": [[-7.693, 0.0, 0.0], [1.923, -9.993, 0.0], [2.695, -1.321, 36.571]], "species": ["Nb", "Nb", "Nb", "Nb", "Ir", "Ir", "Ir", "Ir", "Nb", "Nb", "Nb", "Nb", "Ir", "Ir", "Ir", "Ir", "Si", "Si", "Si", "Si", "Si", "Si", "Si", "Si", "Si", "Si", "Ir", "Ir", "Si", "Si", "Si", "Si", "Si", "Si", "Si", "Si", "Si", "Si", "Si", "Si", "Si", "Si", "Si", "Si", "Si", "Si", "Si", "Si", "Si", "Si", "Si", "Si", "Si", "Si", "Si", "Si", "Si", "Si", "Si", "Si", "Si", "Si", "Si", "Si", "Si", "Si", "Si", "Si", "Si", "Si", "Si", "Si", "Si", "Si", "Si", "Si", "Si", "Si", "Si", "Si", "Si", "Si", "Si", "Si", "Si", "Si", "Si", "Si", "Si", "Si", "Si", "Si", "Si", "Si", "Si", "Si", "Si", "Si", "Si", "Si", "Ir", "Si", "Si", "Si", "Ir", "Si", "Si", "Si", "Si", "Si", "Si", "Si", "Ir", "Ir", "Ir", "Ir", "Nb", "Nb", "Nb", "Nb", "Ir", "Ir", "Ir", "Ir", "Nb", "Nb", "Nb", "Nb", "Ir", "Ir", "Ir", "Ir", "Nb", "Nb", "Nb", "Nb", "Ir", "Ir", "Ir", "Ir", "Nb", "Nb", "Nb", "Nb", "Ir", "Ir", "Ir", "Ir", "Nb", "Nb", "Nb", "Nb", "Ir", "Ir", "Ir", "Ir"], "cartesian_positions_angstrom": [[-0.354, -3.155, -14.926], [-3.763, -5.59, -14.912], [0.636, -8.189, -14.775], [-4.634, -0.607, -14.728], [-0.979, -5.876, -14.05], [-5.356, -3.411, -14.05], [-4.272, -8.391, -13.926], [-1.949, -0.904, -13.931], [-6.814, -1.178, -13.264], [-2.437, -3.564, -13.224], [-6.056, -6.272, -13.105], [-1.359, -8.339, -12.769], [-3.217, -6.255, -12.327], [0.205, -3.845, -12.279], [1.376, -9.063, -12.131], [-4.282, -1.813, -12.06], [-4.701, -4.303, -11.932], [-1.051, -5.74, -11.694], [-4.007, -8.47, -11.588], [-2.179, -0.878, -11.587], [0.525, -7.236, -10.83], [-6.148, -2.52, -10.728], [-2.426, -9.924, -10.598], [-1.251, -2.872, -10.683], [-0.024, -0.676, -10.398], [-4.223, -6.352, -10.27], [-6.182, -5.184, -10.145], [-0.225, -9.19, -9.826], [0.114, -6.666, -8.376], [-1.849, -3.325, -8.385], [-5.799, -3.292, -8.387], [-3.894, -0.065, -8.263], [0.012, -0.027, -8.154], [-3.711, -6.677, -8.064], [-5.687, -5.543, -7.494], [-3.816, -2.289, -7.53], [-1.77, -5.528, -7.502], [0.039, -8.85, -7.43], [-3.814, -8.909, -7.431], [0.006, -2.252, -7.416], [0.0, -2.221, -5.104], [0.0, -8.883, -5.104], [-3.846, -2.221, -5.104], [-3.846, -8.883, -5.104], [-5.77, -5.552, -5.104], [-1.923, -5.552, -5.104], [-5.77, -1.11, -4.318], [-5.77, -7.773, -4.318], [-1.923, -1.11, -4.318], [-1.923, -7.773, -4.318], [-3.846, -4.442, -4.318], [0.0, -4.442, -4.318], [-5.77, -1.11, -1.963], [-5.77, -7.773, -1.963], [-1.923, -1.11, -1.963], [-1.923, -7.773, -1.963], [-3.846, -4.442, -1.963], [0.0, -4.442, -1.963], [-3.846, 0.0, -1.178], [-3.846, -6.662, -1.178], [0.0, 0.0, -1.178], [0.0, -6.662, -1.178], [-1.923, -3.331, -1.178], [-5.77, -3.331, -1.178], [-3.846, 0.0, 1.178], [-3.846, -6.662, 1.178], [0.0, 0.0, 1.178], [0.0, -6.662, 1.178], [-1.923, -3.331, 1.178], [-5.77, -3.331, 1.178], [0.0, -8.883, 1.963], [-1.923, -5.552, 1.963], [-3.846, -8.883, 1.963], [-5.77, -5.552, 1.963], [0.0, -2.221, 1.963], [-3.846, -2.221, 1.963], [0.0, -8.883, 4.318], [-1.923, -5.552, 4.318], [-3.846, -8.883, 4.318], [-5.77, -5.552, 4.318], [0.0, -2.221, 4.318], [-3.846, -2.221, 4.318], [-5.77, -7.773, 5.104], [0.0, -4.442, 5.104], [-1.923, -7.773, 5.104], [-3.846, -4.442, 5.104], [-5.77, -1.11, 5.104], [-1.923, -1.11, 5.104], [-1.89, -1.085, 7.395], [-3.829, -4.37, 7.425], [0.054, -4.422, 7.447], [-5.752, -1.119, 7.516], [-5.875, -7.736, 7.504], [-2.0, -7.747, 7.552], [-1.854, -3.288, 8.206], [-5.734, -3.327, 8.306], [-5.781, -9.983, 8.267], [-3.782, -0.011, 8.265], [-0.103, -6.617, 8.349], [-3.954, -6.576, 8.215], [-1.229, -7.223, 10.459], [-1.566, -2.95, 10.542], [-4.54, -5.826, 10.376], [-0.645, -0.454, 10.521], [-5.708, -3.764, 10.612], [-3.12, -0.345, 10.554], [0.566, -5.695, 10.746], [-3.663, -3.374, 11.723], [-2.118, -5.279, 11.345], [-6.905, -1.961, 11.595], [1.857, -7.464, 11.682], [-2.269, -8.832, 12.056], [0.33, -9.116, 12.2], [-4.692, -1.259, 12.115], [-0.265, -4.077, 12.294], [-3.614, -6.939, 12.329], [-5.447, -4.808, 13.217], [-4.641, -9.565, 13.197], [-0.845, -6.789, 13.306], [-1.906, -1.858, 13.069], [-2.656, -4.575, 13.724], [-6.91, -2.11, 14.008], [-1.62, -9.734, 14.128], [-5.961, -7.268, 14.081], [-4.208, -2.458, 14.716], [0.081, -4.854, 14.937], [1.001, -9.932, 14.941], [-3.237, -7.454, 14.974], [-0.493, -7.682, 15.762], [-1.483, -2.659, 15.624], [-5.792, -0.204, 15.726], [-4.798, -5.207, 15.692], [-5.436, -7.982, 16.676], [-6.347, -2.947, 16.529], [-3.029, -0.483, 16.638], [-2.098, -5.43, 16.501], [-2.685, -8.205, 17.477], [-3.665, -3.172, 17.391], [-0.281, -0.795, 17.476], [0.683, -5.695, 17.435], [0.07, -8.462, 18.369], [-0.96, -3.514, 18.197], [-5.25, -0.89, 18.35], [-4.287, -5.953, 18.305], [-4.912, -8.727, 19.212], [-5.906, -3.624, 19.122], [-2.517, -1.245, 19.206], [-1.569, -6.17, 19.134], [-2.152, -8.911, 20.074], [-3.179, -3.968, 19.995], [0.134, -1.437, 20.069], [1.154, -6.412, 19.987], [0.588, -9.205, 20.977], [-0.429, -4.127, 20.869], [-4.745, -1.686, 20.908], [-3.787, -6.747, 20.887]]}}], "notes_on_the_results": {"notes": ["in all of its cells the two crystals have mixed, so the interface isn't abrupt: the barrier there is that of the mixed layer found, and not of the contact's own crystal and face, and the interface energy includes the heat of that reaction, as far as this thin cell and short search let it go", "the search could add or remove atoms at the chemical potentials given, as if from a reservoir, and the interface energy includes what that gained; had the two crystals been their only source, with pure elements left over, the same cells would give 0.50 J/m², or less if those elements reacted in turn"]}, "run_times": ["structure search with the learned potential PET-MAD, 8 runs (155 to 210 atoms): 548 to 1,909 s each on 16 vCPUs (AMD EPYC, Intel Xeon).", "r²SCAN relaxation in our DFT code, 3 runs (156 to 181 atoms): 196 to 321 s each on 16 vCPUs (AMD EPYC).", "r²SCAN single point in our DFT code (163 atoms): 901 s on 16 vCPUs (AMD EPYC).", "r²SCAN single point in our DFT code, 2 runs (156 to 181 atoms): 249 to 321 s each on 16 vCPUs (AMD EPYC, Intel Xeon)."]}